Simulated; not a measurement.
{"formula": "Sr3(PO4)2", "space_group": "R-3m", "property": "relaxed structure and ground state", "method": {"name": "LAK", "program": "VASP 6.6.1", "in_general": "The crystal is relaxed with density functional theory in VASP, a plane-wave PAW code, using LAK, a meta-GGA functional, with spin. DFT starts from a learned potential's guess (PET-MAD or PET-OMat) where that lies near the starting structure, and from the starting structure too where the guess goes far. A few collinear magnetic orders are tried wherever a moment survives, and the relaxation keeps the starting symmetry unless such an order lowers it. All this is at 0 K, for perfectly ordered crystals, without zero-point energy, spin–orbit coupling, a Hubbard U or long-range dispersion forces. VASP gives the energies, forces and stresses, and our own optimiser moves the atoms and the cell, with the stress corrected for the finite cutoff."}, "values": {"volume_Å3_per_atom": 12.97, "density_g_per_cm3": 4.46, "formation_energy_eV_per_atom": -3.172, "band_gap_eV": 6.43, "least_direct_gap_eV": 6.61, "magnetic_order": "none"}, "structure": {"cell": {"a": 5.414, "c": 19.932}, "sites": [["Sr", "3a", 0, 0, 0], ["Sr", "6c", 0, 0, 0.2065], ["P", "6c", 0, 0, 0.4068], ["O", "6c", 0, 0, 0.3301], ["O", "18h", 0.1553, 0.8447, 0.5669]], "relaxed_in": "LAK", "starting_structure": "a measured one from the Crystallography Open Database", "before_relaxation": {"space_group": "R-3m", "cell": {"a": 5.388, "c": 19.786}, "sites": [["Sr", "3a", 0, 0, 0], ["Sr", "6c", 0, 0, 0.2067], ["P", "6c", 0, 0, 0.4065], ["O", "6c", 0, 0, 0.3284], ["O", "18h", 0.1562, 0.8438, 0.5669]]}}, "measured": ["Measured at 300 K: a = 5.388 Å and c = 19.786 Å (Ji et al., The Journal of Physical Chemistry C, 2015; COD 1529463). The relaxed volume is 1.7% larger. In the measured cell, the relaxed fractional coordinates put every atom within 0.04 Å of its measured place."], "notes_on_the_results": {"notes": ["Relaxed Sr₃(PO₄)₂: space group R-3m, 13 atoms in the primitive cell, 12.97 Å³ per atom, 4.46 g/cm³", "Neighbours: Sr1 has 12 O (6 at 2.60 and 6 at 3.13 Å). Sr2 has 10 O (1 at 2.46, 3 at 2.70 and 6 at 2.76 Å). P has 4 O (1 at 1.53 and 3 at 1.55 Å). O1 has 1 P at 1.53 Å and 4 Sr (1 at 2.46 and 3 at 3.13 Å). O2 has 1 P at 1.55 Å and 4 Sr (1 at 2.60, 1 at 2.70 and 2 at 2.76 Å). The shortest Sr–P distance is 3.30 Å and Sr–Sr 3.51 Å.", "Formation energy: −3.172 eV per atom, from fcc Sr (space group Fm-3m), black P (space group Cmce; measured enthalpies usually start from red P or else from white P, which lies higher) and O₂ molecules.", "Magnetism: no moments survive from a start with parallel spins.", "Band gap (LAK): 6.43 eV, indirect, from the zone-boundary point k = (0, 0, 1.5) to Γ. The least direct gap is 6.61 eV, at a point near k = (0.1, 0.01, 1.46). Here k is in the reciprocal axes of the conventional cell."]}, "run_times": {"this_calculation": ["VASP, LAK single point, 2 runs (13 atoms): 1.9 min (36 k-points, spin-polarised, light settings) and 4.2 min (196 k-points) on 4 vCPUs (AMD EPYC).", "The learned potential PET-OMat, finite-difference Hessian to precondition DFT's relaxation (13 atoms): 10 s on 4 vCPUs (Intel Xeon).", "VASP, LAK relaxation (13 atoms, 36 k-points, 3 steps): 4.5 min on 4 vCPUs (AMD EPYC).", "VASP, LAK single point with band energies, 4 runs (13 atoms, 108 k-points): from 4.5 min (bands at 19 k-points) to 13 min (bands at 99 k-points) on 4 vCPUs (AMD EPYC), summing to 28 min.", "Together these used 2.5 vCPU-hours."]}}